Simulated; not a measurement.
{"formula": "Ti8C3O3N", "space_group": "R-3m", "property": "orbital make-up of the electronic states", "method": {"name": "r²SCAN, with Löwdin's projections of the states", "program": "our DFT code", "known_error": "In our tests on 61 crystals, our DFT code and VASP agreed within 0.05 eV on a centre and 1 point on a share nine times in ten, but another choice of orbitals often changes a share by 10 to 60% of itself, and typically moves a centre by 0.1 eV, or by 0.3 for an early metal's d and 0.7 for a metal's p."}, "notes": ["Our DFT code projects the states on free atoms' orbitals, made orthogonal by Löwdin's method, and our own script averages over energy, so counts and shares are approximate.", "A shell's centre is the mean energy of the middle 80% of its filled states, over all its element's atoms, and its marks are the means around their 10% and 90% points. Its count includes its share of the bonds, so a formally empty shell has one too.", "What a shell has below the lowest energy that is counted, as in the 2s bands of N, O and F, is left out, so its count can be short.", "Energies are from the Fermi level, and states are counted down to −12 eV. A shell may have gaps between its marks, so its centre is a mean and needn't be a level. Weight in a distant band can pull a mark far out, and the centre too.", "Densities of states are of both spins, and are converged to about 5%, except beside narrow peaks and in dips. Those at the Fermi level are averaged over about 0.1 eV, so beside a steep edge they take in its tail.", "The rest of the states lies in shells that aren't named, such as most elements' outer s, or in no orbital, as between the atoms. Most metals' empty p shells aren't projected on, so their neighbours' counts and shares take in part of that weight."], "values": {"filled_shells": {"Ti 3d": {"electrons_per_atom": 2.7, "centre_eV": -3.29, "lower_mark_eV": -7.7, "upper_mark_eV": -0.4}, "C 2p": {"electrons_per_atom": 3.4, "centre_eV": -4.07, "lower_mark_eV": -5.7, "upper_mark_eV": -3.1}, "O 2p": {"electrons_per_atom": 5.0, "centre_eV": -6.98, "lower_mark_eV": -7.9, "upper_mark_eV": -5.0}, "N 2p": {"electrons_per_atom": 4.1, "centre_eV": -5.84, "lower_mark_eV": -7.0, "upper_mark_eV": -4.6}}, "states_at_the_fermi_level_per_eV_per_atom": 0.47, "mean_states_per_eV_per_atom_in_ranges_from_the_fermi_level": {"−1.5 to 0 eV": 0.33, "−0.3 to 0 eV": 0.41, "0 to 0.3 eV": 0.51, "0 to 1.5 eV": 0.59}, "shares_at_the_fermi_level_percent": {"Ti 3d": 90, "O 2p": 4, "C 2p": 2, "N 2p": 1, "the rest": 3}, "states_at_the_fermi_level_per_eV_per_atom_of_its_element": {"Ti 3d": 0.8, "C 2p": 0.055, "O 2p": 0.083, "N 2p": 0.075}}, "structure": {"cell": {"a": 6.067, "c": 14.794}, "sites": [["Ti", "6c", 0, 0, 0.2415], ["Ti", "18h", 0.1656, 0.8344, 0.5779], ["C", "9d", 0.5, 0, 0.5], ["O", "9e", 0.5, 0, 0], ["N", "3b", 0, 0, 0.5]], "relaxed_in": "r²SCAN", "starting_structure": "a calculated one from the Alexandria database"}, "ground_state": {"method": "r²SCAN", "program": "our DFT code", "energy_above_hull_meV_per_atom": 25, "magnetic_order": "none"}, "notes_on_the_results": {"notes": ["Within 1.5 eV of the Fermi level the density of states, per eV and atom and averaged over about 0.1 eV, is highest (1.02) at the upper end of that range. Within 1.5 eV of the Fermi level it is lowest (0.24) at the lower end of that range."]}, "run_times": {"this_property": ["Our DFT code, r²SCAN single point with density of states (15 atoms, 7×7×7 k-mesh, 13×13×13 k-mesh for the density of states): 22 s on 16 vCPUs (AMD EPYC)."]}}